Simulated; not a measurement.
{"formula": "TlCuHgS2", "space_group": "P2/c", "property": "relaxed structure and formation energy", "method": {"name": "r²SCAN+rVV10", "program": "our DFT code"}, "notes": ["The values with spin–orbit coupling rest on a further run, with no atom moved. All the others leave it out. In our tests on six compounds, our DFT code and VASP differed by 0.01 eV per atom on average in the coupling's effect on the formation energy.", "The hull is built from a list of measured and predicted phases of these elements, in the same method. Most of those were relaxed by a learned potential and then loosely by DFT, which in a few left the potential's cell as it was.", "In our tests the cohesive energies of 22 transition metals missed by 0.4 eV per atom on average, and a compound carries its elements' errors in proportion.", "Without spin–orbit coupling, which lowers free atoms of Tl, Pb, Bi and Po, the cohesive energy is too high.", "Our list of phases has no other structure of this formula, so none was compared.", "r²SCAN+rVV10 puts Cu's and Ag's filled d levels too high, so such a compound's gap is typically 0.6 to 1.1 eV too narrow, and can close."], "caution": "Some of these results are doubtful; see the notes after them.", "values": {"formation_energy_eV_per_atom": -0.245, "energy_above_hull_meV_per_atom": 71, "cohesive_energy_eV_per_atom": 2.92, "band_gap_eV": 0.44, "gap_is_direct": false, "least_direct_gap_eV": 1.16, "density_g_per_cm3": 7.35, "volume_Å3_per_atom": 24.07, "magnetic_order": "none", "formation_energy_with_spin_orbit_eV_per_atom": -0.218, "band_gap_with_spin_orbit_eV": 0.38, "least_direct_gap_with_spin_orbit_eV": 1.09, "dimensions_of_bonding": 3, "is_polar": false, "nearest_neighbours_Å": {"Cu–S": 2.13, "Hg–S": 2.58, "Tl–S": 3.12}, "neighbours": {"Tl": "6 S (2 at 3.12, 2 at 3.16 and 2 at 3.36 Å) and 2 Cu at 3.50 Å [TlS₆ octahedron, angles 73 to 104°]", "Cu": "2 S at 2.13 Å (180° apart), 2 Hg at 2.84 Å and 2 Tl at 3.50 Å [2 more Hg at 3.47 Å]", "Hg": "4 S (2 at 2.58 and 2 at 2.71 Å) and 2 Cu at 2.84 Å [HgS₄, with angles of 91, 106, 113 and 148°]", "S": "1 Cu at 2.13 Å, 2 Hg at 2.58 and 2.71 Å and 3 Tl (1 at 3.12, 1 at 3.16 and 1 at 3.36 Å)"}, "shortest_distances_of_other_pairs_Å": {"Cu–Cu": 3.62, "Hg–Hg": 3.7, "Tl–Hg": 3.9}, "lowest_mixture_of_other_formulas": [{"formula": "TlCu2S2", "space_group": "I4/mmm", "share_of_atoms": 0.5, "formation_energy_eV_per_atom": -0.352, "structure_is_from": "the Materials Project"}, {"formula": "Tl2Hg3S4", "space_group": "C2/c", "share_of_atoms": 0.45, "formation_energy_eV_per_atom": -0.31, "structure_is_from": "the Materials Project"}, {"formula": "Hg", "share_of_atoms": 0.05}], "energy_above_that_mixture_meV_per_atom": 71}, "structure": {"cell": {"a": 6.714, "b": 5.146, "c": 7.234, "beta": 105.6}, "sites": [["Tl", "2e", 0, 0.3102, 0.25], ["Cu", "2b", 0.5, 0.5, 0], ["Hg", "2f", 0.5, 0.9244, 0.25], ["S", "4g", 0.263, 0.2136, 0.9609]], "relaxed_in": "r²SCAN+rVV10", "before_relaxation": {"source": "a calculated one from the Alexandria database", "space_group": "P2/c", "cell": {"a": 6.895, "b": 5.224, "c": 7.459, "beta": 103.14}, "sites": [["Tl", "2e", 0, 0.3299, 0.25], ["Cu", "2b", 0.5, 0.5, 0], ["Hg", "2f", 0.5, 0.9522, 0.25], ["S", "4g", 0.2703, 0.2148, 0.9615]]}}, "notes_on_the_results": {"notes": ["DFT reaches this structure both by itself and after a learned potential has taken the relaxation's first steps. No distortion of lower symmetry was looked for, except any that an order of spins or orbitals brings, so the crystal may be unstable against one.", "With a gap as narrow as this crystal's, r²SCAN+rVV10 can put the wrong valley lowest, as it does in Ge.", "Through its 6 S, Tl shares edges with 6 Tl and 2 Hg, and corners with 8 Hg. Through its 4 S, Hg shares edges with 2 Tl and 2 Hg, and corners with 8 Tl. That count leaves out Cu.", "The formation energy is relative to hcp Tl, fcc Cu, solid Hg and orthorhombic S₈.", "No moments survive from a start with parallel spins.", "The band gap is indirect, from the zone-boundary point k = (0, 0.5, 0) to the zone-boundary point k = (0.5, 0, 0). The least direct gap lies at a point near k = (0.14, 0.44, −0.19). Here k is in the reciprocal axes of the conventional cell."], "on_the_method": {"known_error": "On compounds with a large volume per atom in our tests, it missed measured formation enthalpies by 0.06 eV per atom and volumes by 1.7% on average. Its competing phases and elements may have used any of our builds. Put on one zero, their energies agreed within 0.13 meV per atom in nine of ten, but about one magnetic run in fifty ended in another state."}}, "run_times": {"relaxation_and_ground_state": ["The learned potential PET-MAD, first guess at the structure, which DFT may not use (10 atoms): 9 s on 4 vCPUs (AMD EPYC).", "Our DFT code, r²SCAN+rVV10 single point, 3 runs (10 atoms): from 8 s (48 k-points) to 19 s (40 k-points, spin-polarised) on 4 vCPUs (Intel Xeon), summing to 44 s.", "Our DFT code, r²SCAN+rVV10 single point, 2 runs (10 atoms, 192 k-points): 7 to 8 s each on 16 vCPUs (Intel Xeon).", "Our DFT code, r²SCAN+rVV10 relaxation, 3 runs (10 atoms): from 5 s (150 k-points, 2 steps) to 19 s (80 k-points, 9 steps) on 16 vCPUs (Intel Xeon), summing to 32 s.", "Our DFT code, r²SCAN+rVV10 relaxation (10 atoms, 24 k-points, 5 steps): 16 s on 4 vCPUs (Intel Xeon).", "Our DFT code, r²SCAN+rVV10 single point with band energies, 2 runs (10 atoms, 90 k-points): 8 s (bands at 166 k-points) and 8 s (bands at 40 k-points) on 16 vCPUs (Intel Xeon).", "Our DFT code, r²SCAN+rVV10+SOC single point with band energies (10 atoms, 48 k-points, bands at 14 k-points): 11 s on 16 vCPUs (Intel Xeon).", "Together these used 24 vCPU-minutes."]}}